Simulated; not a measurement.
{"material": "amorphous SiO₂/largely crystalline HfO₂ with an oxide layer of 50% Ca and 50% V", "family": "dipole layers between amorphous silica and largely crystalline hafnia", "design": {"dopant": "V", "codopant": "Ca", "share": 50}, "added_cations_1e14_per_cm2": {"Ca": 3.63, "V": 3.63}, "method": "Learned potentials made this structure. NEP89 quenched the two films, and PET-MAD relaxed them, and then, with every mass set to 25 u, melted the middle of the stack at 5000 K, held it at 3200 K for 4.5 ps, cooled it to 1400 K in 9 ps and then to 100 K, and relaxed it. r²SCAN at 500 eV (PAW, Γ point, dipole correction) then relaxed it for up to 12 steps, towards 0.12 eV/Å. Atoms tagged 0 stayed where the potentials put them, and those tagged 2 moved as one body. The undoped stacks' and crystalline oxides' values were calculated beforehand in the DFT code, with the same PAW files. A threshold shift is the vacuum step of a blank, which is the same stack with a layer of HfO₂, less this stack's.", "check_against_measurements": "This method missed its check: for six elements, differences between mean shifts were 0.32 V off, where 0.25 was allowed and predicting no change gives 0.44. That supports a large change's direction, and not its size. The other quantities are unchecked. No measured shift was compared for Ca. No measured shift was compared for V.", "limits": "There is no silicon channel, gate metal or fixed charge, and the layer was put at the interface by hand. The potentials have no explicit long-range electrostatics. PET-MAD's energies favour large dipoles more than r²SCAN's do, so it probably exaggerates differences between layers. The slab's free faces can set its gap. The melt's height is fixed by an assumed volume for each oxide, which the added thickness mostly repeats.", "note": "This is one small glass. Its step scatters from glass to glass by 0.6 to 1.2 V, depending on the layer, so only the mean of many is a prediction. A state's shares are as the DFT code divides it among the atoms, and another division would give other shares.", "zero_of_the_shifts": "The blank only adds HfO₂ to HfO₂, which should shift nothing, yet its vacuum step lies 0.26 ± 0.05 V from that of the stack with no layer, for an unknown cause. So the zero of these shifts is unsure by about that much, and those from the blank were mostly more negative than the measured ones.", "threshold_shift_of_all_cells_V": {"mean": -0.454, "standard_error": 0.074, "cells": 126, "mean_from_the_stack_with_no_layer": -0.197}, "r2SCAN": {"vacuum_step_hafnia_less_silica_eV": -0.396, "slab_gap_eV": 1.857, "highest_filled_state_shares": {"Si": 0.0, "O": 0.95, "Hf": 0.05, "Ca": 0.0, "V": 0.0}, "lowest_empty_state_shares": {"Si": 0.01, "O": 0.26, "Hf": 0.0, "Ca": 0.01, "V": 0.72}, "threshold_shift_V": -1.0, "largest_force_left_eV_per_angstrom": 0.114, "dopants": {"Ca": {"effective_coordination_number": 5.28, "oxygen_bond_angstrom": 2.366, "share_of_its_oxygens_on_Si": 0.43, "share_of_its_oxygens_on_Hf": 0.48}, "V": {"effective_coordination_number": 3.75, "oxygen_bond_angstrom": 1.708, "share_of_its_oxygens_on_Si": 0.4, "share_of_its_oxygens_on_Hf": 0.2}}, "Si_O_Si_bridges": 43, "oxygens_on_one_Si": 10, "O_O_bonds": 0}, "structure_from_the_learned_potentials": {"cell_angstrom": [10.5, 10.5, 29.0], "elements": "Si O O Si O O O O O O O O O O Si O O O O Si O Si O Si O O O Si O O Si O Si Si O O O O O Si O O Si Si Si Si Si O O O O O O Si Si O O O Si Si Si Si O O O O O O Si Si O O O O Hf O O Hf Hf O O Hf O O O O O Hf Hf O O Hf Hf O O Hf O O O O O Hf O O O Hf Hf Hf O O Hf O O O Hf O O O O O O O O Hf O Hf Hf Hf Hf O O O O O O O O Hf Hf Hf Hf O O O Ca V O O O O O Ca Ca V O V V O Ca O O O O O O O", "tags": "1001111100110100100000001010110110011001000101000001100100111100111110012212212222211111122211212111212122211212122211221122112121112212122211111111111111111111111111", "positions_angstrom": [[5.488, 5.196, 9.795], [6.033, 1.217, 6.207], [3.886, 8.082, 8.523], [3.152, 3.263, 10.908], [3.525, 0.56, 13.901], [1.097, 6.525, 11.73], [0.88, 9.138, 11.791], [7.034, 4.894, 10.23], [4.447, 2.524, 7.933], [1.002, 2.716, 5.17], [3.452, 2.593, 12.333], [7.728, 3.275, 12.101], [8.086, 0.843, 7.893], [1.537, 7.914, 9.663], [3.244, 1.565, 8.463], [6.092, 9.52, 7.739], [1.787, 4.132, 11.107], [9.304, 9.105, 7.942], [6.905, 5.936, 5.935], [1.547, 9.244, 5.774], [5.449, 5.414, 8.186], [9.769, 4.477, 8.403], [0.288, 3.91, 7.302], [2.596, 6.413, 5.897], [0.362, 4.767, 14.678], [10.462, 9.365, 5.495], [9.352, 0.071, 12.469], [6.982, 0.121, 6.909], [5.514, 6.474, 16.098], [4.436, 4.071, 10.338], [2.14, 1.703, 5.785], [9.788, 3.342, 16.513], [4.799, 7.466, 11.87], [4.805, 9.402, 8.71], [7.857, 9.764, 5.841], [8.978, 3.453, 9.421], [3.315, 8.12, 11.664], [8.753, 5.523, 7.712], [1.642, 5.239, 5.299], [2.478, 1.598, 13.205], [5.622, 3.816, 6.034], [9.032, 7.354, 5.878], [8.516, 5.862, 6.148], [9.65, 4.773, 15.695], [4.952, 2.414, 6.383], [0.148, 0.044, 11.526], [9.152, 8.893, 6.306], [4.192, 6.049, 5.877], [2.104, 0.169, 5.233], [2.278, 7.878, 5.192], [9.487, 4.816, 5.287], [10.115, 0.274, 9.958], [1.24, 1.144, 12.118], [5.515, 5.344, 6.55], [2.284, 7.912, 8.274], [5.229, 9.805, 10.204], [2.138, 6.531, 7.452], [2.01, 1.713, 7.421], [8.85, 10.27, 8.998], [1.763, 7.925, 11.255], [0.605, 5.221, 10.93], [8.315, 4.08, 10.791], [3.814, 0.082, 8.301], [1.738, 9.137, 7.377], [0.218, 5.393, 9.382], [7.801, 9.636, 10.081], [5.032, 6.517, 10.588], [2.793, 2.047, 9.906], [6.554, 9.701, 11.137], [0.465, 4.179, 5.712], [3.65, 2.209, 5.435], [6.136, 8.376, 11.996], [7.195, 9.993, 23.764], [1.947, 2.982, 23.781], [7.484, 8.291, 19.666], [1.947, 9.987, 23.769], [4.39, 6.479, 23.83], [2.277, 8.158, 19.656], [5.819, 2.982, 22.289], [9.634, 2.986, 23.827], [7.194, 2.99, 23.757], [0.574, 9.988, 22.297], [9.636, 6.489, 23.821], [8.883, 8.367, 18.014], [8.603, 6.622, 19.893], [6.068, 10.002, 20.049], [3.337, 9.894, 19.905], [4.834, 2.96, 18.446], [7.488, 4.733, 19.728], [1.947, 6.489, 23.779], [4.39, 2.977, 23.825], [0.576, 2.989, 22.306], [2.26, 4.727, 19.65], [8.588, 2.892, 19.967], [9.96, 4.737, 22.012], [4.772, 9.903, 18.384], [1.983, 8.235, 21.817], [0.836, 9.997, 20.189], [5.58, 4.264, 14.161], [3.375, 3.014, 19.91], [7.231, 8.237, 21.812], [10.044, 6.537, 18.438], [9.958, 8.238, 22.006], [0.849, 6.45, 20.107], [1.986, 4.74, 21.824], [8.489, 8.238, 23.394], [3.239, 1.23, 23.402], [7.47, 1.231, 19.667], [6.22, 4.649, 18.159], [7.233, 4.745, 21.808], [2.291, 1.213, 19.719], [4.39, 9.98, 23.828], [8.639, 10.001, 19.961], [9.636, 9.988, 23.82], [8.486, 1.237, 23.391], [7.23, 1.238, 21.806], [0.921, 1.217, 18.222], [6.071, 6.487, 20.078], [9.958, 1.24, 22.007], [4.703, 1.23, 22.006], [6.242, 8.206, 18.066], [9.036, 4.734, 18.492], [4.708, 4.734, 22.015], [3.239, 8.229, 23.403], [6.057, 2.966, 20.149], [4.888, 6.417, 18.363], [8.486, 4.737, 23.394], [10.14, 10.01, 18.581], [5.82, 9.983, 22.295], [0.867, 3.011, 20.168], [6.285, 1.428, 18.037], [0.864, 8.284, 18.208], [1.983, 1.242, 21.818], [4.707, 8.231, 22.012], [0.994, 4.693, 18.076], [7.196, 6.488, 23.773], [8.919, 1.187, 18.062], [0.577, 6.488, 22.303], [5.825, 6.484, 22.3], [3.242, 4.73, 23.408], [10.094, 2.967, 18.549], [3.719, 8.158, 18.113], [4.788, 10.176, 16.287], [3.749, 1.19, 18.301], [7.57, 7.802, 16.174], [4.7, 0.991, 15.23], [4.344, 2.413, 16.103], [6.287, 1.196, 14.658], [9.686, 4.661, 11.582], [1.671, 2.35, 14.34], [3.406, 6.418, 19.847], [10.274, 2.984, 13.423], [2.04, 3.74, 16.064], [4.738, 5.769, 14.753], [3.239, 5.406, 15.17], [7.173, 4.382, 13.463], [7.977, 0.305, 13.618], [4.68, 6.745, 13.312], [7.712, 2.154, 16.296], [7.325, 5.863, 12.925], [8.251, 4.28, 14.833], [3.69, 4.681, 17.998], [8.757, 1.584, 14.398], [7.941, 9.492, 14.614], [9.343, 6.2, 16.406], [6.792, 0.365, 12.211]]}, "structure_after_r2SCAN": {"cell_angstrom": [10.5, 10.5, 29.0], "elements": "Si O O Si O O O O O O O O O O Si O O O O Si O Si O Si O O O Si O O Si O Si Si O O O O O Si O O Si Si Si Si Si O O O O O O Si Si O O O Si Si Si Si O O O O O O Si Si O O O O Hf O O Hf Hf O O Hf O O O O O Hf Hf O O Hf Hf O O Hf O O O O O Hf O O O Hf Hf Hf O O Hf O O O Hf O O O O O O O O Hf O Hf Hf Hf Hf O O O O O O O O Hf Hf Hf Hf O O O Ca V O O O O O Ca Ca V O V V O Ca O O O O O O O", "tags": "1001111100110100100000001010110110011001000101000001100100111100111110012212212222211111122211212111212122211212122211221122112121112212122211111111111111111111111111", "positions_angstrom": [[5.47, 5.147, 9.799], [6.033, 1.217, 6.207], [3.886, 8.082, 8.523], [3.152, 3.236, 10.908], [3.272, 0.415, 13.794], [1.033, 6.515, 11.732], [0.768, 9.111, 11.777], [7.025, 4.917, 10.257], [4.447, 2.524, 7.933], [1.002, 2.716, 5.17], [3.343, 2.556, 12.348], [7.683, 3.172, 12.024], [8.086, 0.843, 7.893], [1.512, 7.91, 9.65], [3.244, 1.565, 8.463], [6.092, 9.52, 7.739], [1.85, 4.19, 11.023], [9.304, 9.105, 7.942], [6.905, 5.936, 5.935], [1.547, 9.244, 5.774], [5.449, 5.414, 8.186], [9.769, 4.477, 8.403], [0.288, 3.91, 7.302], [2.596, 6.413, 5.897], [-0.229, 4.454, 14.618], [10.462, 9.365, 5.495], [9.293, 0.158, 12.536], [6.982, 0.121, 6.909], [5.012, 6.03, 16.011], [4.5, 3.952, 10.348], [2.14, 1.703, 5.785], [9.259, 2.997, 16.463], [4.706, 7.422, 11.845], [4.805, 9.402, 8.71], [7.857, 9.764, 5.841], [8.943, 3.444, 9.382], [3.245, 8.125, 11.643], [8.753, 5.523, 7.712], [1.642, 5.239, 5.299], [2.316, 1.575, 13.164], [5.622, 3.816, 6.034], [9.032, 7.354, 5.878], [8.516, 5.862, 6.148], [9.083, 4.415, 15.662], [4.952, 2.414, 6.383], [0.036, 0.022, 11.537], [9.152, 8.893, 6.306], [4.192, 6.049, 5.877], [2.104, 0.169, 5.233], [2.278, 7.878, 5.192], [9.487, 4.816, 5.287], [10.035, 0.272, 9.969], [1.128, 1.148, 12.041], [5.515, 5.344, 6.55], [2.284, 7.912, 8.274], [5.199, 9.82, 10.198], [2.138, 6.531, 7.452], [2.01, 1.713, 7.421], [8.813, 10.252, 8.994], [1.687, 7.916, 11.249], [0.585, 5.184, 10.944], [8.303, 4.049, 10.775], [3.814, 0.082, 8.301], [1.738, 9.137, 7.377], [0.187, 5.389, 9.397], [7.77, 9.56, 10.049], [4.891, 6.42, 10.595], [2.784, 2.021, 9.906], [6.522, 9.619, 11.098], [0.465, 4.179, 5.712], [3.65, 2.209, 5.435], [6.09, 8.268, 11.893], [6.642, 9.596, 23.674], [1.394, 2.585, 23.691], [6.929, 7.896, 19.58], [1.394, 9.589, 23.679], [3.837, 6.082, 23.74], [1.733, 7.783, 19.572], [5.266, 2.585, 22.2], [9.081, 2.589, 23.737], [6.641, 2.592, 23.668], [0.021, 9.59, 22.208], [9.083, 6.092, 23.731], [8.327, 7.992, 17.934], [8.053, 6.238, 19.822], [5.519, 9.586, 19.968], [2.802, 9.531, 19.803], [4.293, 2.563, 18.35], [6.935, 4.334, 19.65], [1.394, 6.092, 23.69], [3.837, 2.58, 23.735], [0.023, 2.591, 22.216], [1.707, 4.352, 19.566], [8.044, 2.492, 19.894], [9.406, 4.34, 21.922], [4.232, 9.543, 18.303], [1.43, 7.837, 21.728], [0.303, 9.6, 20.094], [5.2, 4.128, 13.767], [2.834, 2.636, 19.789], [6.678, 7.839, 21.723], [9.496, 6.153, 18.388], [9.405, 7.841, 21.916], [0.312, 6.065, 20.034], [1.433, 4.342, 21.735], [7.936, 7.84, 23.305], [2.686, 0.832, 23.313], [6.93, 0.824, 19.61], [5.682, 4.227, 18.063], [6.68, 4.347, 21.719], [1.74, 0.835, 19.615], [3.837, 9.582, 23.738], [8.102, 9.603, 19.892], [9.083, 9.59, 23.731], [7.933, 0.84, 23.302], [6.677, 0.84, 21.716], [0.35, 0.82, 18.15], [5.523, 6.091, 19.973], [9.405, 0.843, 21.918], [4.15, 0.833, 21.916], [5.693, 7.805, 17.957], [8.489, 4.341, 18.435], [4.155, 4.336, 21.925], [2.686, 7.832, 23.313], [5.512, 2.563, 20.051], [4.341, 6.041, 18.274], [7.933, 4.34, 23.305], [9.585, 9.624, 18.506], [5.268, 9.586, 22.205], [0.329, 2.643, 20.061], [5.71, 0.947, 18.007], [0.314, 7.894, 18.138], [1.43, 0.845, 21.728], [4.154, 7.834, 21.922], [0.446, 4.404, 17.981], [6.643, 6.091, 23.684], [8.349, 0.816, 17.985], [0.024, 6.09, 22.213], [5.272, 6.086, 22.21], [2.689, 4.333, 23.318], [9.534, 2.563, 18.477], [3.173, 7.777, 18.021], [4.308, 9.785, 16.171], [3.159, 0.813, 18.137], [7.095, 7.475, 16.086], [4.425, 0.622, 15.165], [4.27, 2.077, 16.035], [6.043, 0.646, 14.623], [9.678, 4.576, 11.568], [1.481, 2.286, 14.305], [2.869, 6.024, 19.743], [9.945, 2.549, 13.449], [1.574, 3.776, 15.989], [4.355, 5.544, 14.534], [2.796, 5.189, 14.698], [6.886, 4.21, 13.344], [7.791, 0.041, 13.678], [4.606, 6.777, 13.324], [7.09, 1.909, 16.311], [7.227, 5.72, 13.022], [7.65, 3.907, 14.869], [3.13, 4.3, 17.837], [8.462, 1.24, 14.624], [7.802, 9.097, 14.459], [8.772, 5.838, 16.361], [6.746, 0.266, 12.182]]}, "run_times": ["melt and quench of 2 cells with the learned potential PET-MAD, 64 runs (166 atoms): 2,355 to 5,177 s each on 4 vCPUs (AMD EPYC, Intel Xeon).", "r²SCAN relaxation, 128 runs (166 atoms): 123 to 894 s each on 16 vCPUs (AMD EPYC, Intel Xeon).", "HSE06 single point, 4 runs (166 atoms): 862 to 1,132 s each on 16 vCPUs (Intel Xeon)."]}